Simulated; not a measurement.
{"formula": "GaIrCl6", "space_group": "C2", "property": "electric field gradients and quadrupole couplings", "method": {"name": "r²SCAN+rVV10", "program": "dft", "known_error": "These runs use's own PAW data, which differ from the ground state's."}, "notes": ["The gradients are for atoms at rest. Vzz is the tensor's principal value of largest size. A coupling is the size of eQVzz/h, for the isotope's tabulated quadrupole moment Q (Stone, IAEA, INDC(NDS)-0833, 2021). A site's number counts its element's sites in the structure's order.", "Spin–orbit coupling is left out, which can move the gradients at and beside Ir. In our tests it moved some heavy elements' by next to nothing, and Bi's in Bi₂Se₃ by over half.", "The remaining notes are on the crystal's structure and ground state.", "In our tests on compounds of Rh, Ir, Pd, Pt or Au with oxygen or a halogen, the gap in r²SCAN+rVV10 was typically 30 to 50% narrower than HSE06's, which may itself be too wide."], "structure": {"cell": {"a": 6.027, "b": 10.428, "c": 6.04, "beta": 108.7}, "sites": [["Ga", "2a", 0, 0, 0], ["Ir", "2a", 0, 0.3333, 0], ["Cl", "4c", 0.2211, 0.1689, 0.2328], ["Cl", "4c", 0.2464, 0.4897, 0.2308], ["Cl", "4c", 0.2467, 0.3416, 0.7695]], "relaxed_in": "r²SCAN+rVV10", "starting_structure": "a guess, made by putting other elements into another crystal's structure, and relaxing or resizing it with learned potentials"}, "values": {"sites": {"Ga": {"Vzz_1e21_V_per_m2": 1.35, "asymmetry": 0.07, "isotope": "69Ga", "quadrupole_coupling_size_MHz": 5.58, "highest_NQR_line_MHz": 2.79}, "Ir": {"Vzz_1e21_V_per_m2": 0.85, "asymmetry": 0.52, "Vzz_axis": "at 52° to its shortest bond (to Cl)", "isotope": "191Ir", "quadrupole_coupling_size_MHz": 16.7, "highest_NQR_line_MHz": 8.73}, "Cl1": {"Vzz_1e21_V_per_m2": -18.6, "asymmetry": 0.69, "isotope": "35Cl", "quadrupole_coupling_size_MHz": 36.7, "highest_NQR_line_MHz": 19.7}, "Cl2": {"Vzz_1e21_V_per_m2": -18.6, "asymmetry": 0.7, "isotope": "35Cl", "quadrupole_coupling_size_MHz": 36.7, "highest_NQR_line_MHz": 19.8}, "Cl3": {"Vzz_1e21_V_per_m2": -18.7, "asymmetry": 0.69, "isotope": "35Cl", "quadrupole_coupling_size_MHz": 36.9, "highest_NQR_line_MHz": 19.8}}}, "ground_state": {"method": "r²SCAN+rVV10", "program": "dft", "energy_above_hull_meV_per_atom": 0, "magnetic_order": "none"}, "notes_on_the_results": {"notes": ["By Löwdin's projections in the DFT code, Ir's d orbitals hold 7.66 electrons, and dxy + dx²−y² − (dxz + dyz)/2 − dz² is −0.01, with z along the axis of Vzz. These counts move charge from anions to cations, so they compare only between sites with like neighbours, and to about 0.03 electron. A positive imbalance makes Vzz more positive, but uneven p orbitals, which aren't counted, often outweigh it.", "The gradient at Ir is less sure than the known error says."]}, "run_times": {"this_property": ["r²SCAN+rVV10 single point with electric field gradients (8 atoms, 6×6×6 k-mesh): 51 s on 4 vCPUs (Intel Xeon).", "r²SCAN+rVV10 single point (8 atoms, 6×6×6 k-mesh): 53 s on 4 vCPUs (Intel Xeon).", "Together these used 6.9 vCPU-minutes."]}}